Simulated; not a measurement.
{"formula": "NbMoO4", "space_group": "Cmmm", "property": "altermagnetism and spin splitting", "method": {"name": "r²SCAN+U (U = 2.7 eV on Mo)", "program": "dft", "known_error": "Its classing of a given order agreed with a second analysis for all 137 antiferromagnets in our tests, so it is as sure as the calculated order and structure."}, "notes": ["The remaining notes are on the crystal's structure and ground state.", "The gap in r²SCAN+U may be too narrow, but a U on Mo or W can also open a gap in a crystal that is really a metal.", "r²SCAN+U can choose the wrong magnetic order, or give one to a crystal that really has none."], "caution": "The crystal's structure or ground state is in some doubt; see the notes after the results.", "structure": {"cell": {"a": 6.738, "b": 6.817, "c": 3.126}, "sites": [["Nb", "2a", 0, 0, 0], ["Mo", "2c", 0.5, 0, 0.5], ["O", "4g", 0.2902, 0, 0], ["O", "4j", 0, 0.187, 0.5]], "relaxed_in": "r²SCAN+U (U = 2.7 eV on Mo)", "starting_structure": "a calculated one from the Materials Project"}, "values": {"is_altermagnet": false, "largest_spin_moment_within_a_sphere_μB": 1.7}, "ground_state": {"method": "r²SCAN+U", "program": "dft", "energy_above_hull_meV_per_atom": 13, "magnetic_order": "antiferromagnetic"}, "notes_on_the_results": {"notes": ["In the calculated order, spins are opposed in all of the Mo–Mo pairs at 3.13 Å. The real crystal's pattern can be another.", "It isn't an altermagnet, since a translation takes one spin's atoms to the other's, which makes the two spins' bands the same at every k-point. None of the orders that were searched is one.", "The remaining notes are on the crystal's structure and ground state.", "The crystal lies 13 meV per atom above another structure of this formula, one from our own calculations in space group I4_1md.", "A U works against bonds between atoms of Mo or W, and favours moments in their place: in our tests with r²SCAN, it removed the pairs of MoO₂'s measured structure, and took the real La₂Mo₂O₇ from 9 to 67 meV per atom above the hull. Here such atoms have moments and lie near enough to bond, so those moments, the structure and any gap may be false, and the crystal may seem more stable than it is."]}}